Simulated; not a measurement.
{"film": "HfSi", "face": "HfSi(210)", "precursor": "Hf(N(CH3)2)4", "co_reactants": ["SiH3CH3"], "about": "A calculated cycle of thermal atomic layer deposition (ALD), in growth on one face of the film itself, so it says nothing of nucleation on another material. Its values are calculated, and use a measurement only where they say so. The precursor and the process may never have been tried, and volatility wasn't calculated. * marks an adsorbed species, (g) a gas and (s) a solid. Formulas show which atoms are joined, and no multiple bonds.", "caveat": "In rev-vdW-DF2's tests of this slab with Cl, CO and an adatom, a finer k-mesh than the energies' moved an energy of adsorption by up to 0.004 eV (0.2%), a wider cell (where the site was the same) by 0.009 eV (0.5%), and more held layers by 0.07 eV (4.1%), where the percentages are of those energies' mean size.", "series": ["Thermal ALD on HfSi(210) with SiH3CH3, in which the metal's precursor changes", "Thermal ALD on HfSi(210) from Hf(N(CH3)2)4, in which the co-reactant changes", "Thermal ALD from Hf(N(CH3)2)4 and SiH3CH3, in which the film or its face changes"], "conditions": "Hf(N(CH3)2)4 at 10 Pa for 2 s, then SiH3CH3 at 100 Pa for 10 s, each followed by 5 s in vacuum.", "method": {"slab": "The slab was cut from the crystal at rev-vdW-DF2's lattice (a = 6.878, b = 3.778, c = 5.234 Å), and is 6.0 Å thick, with its lowest 42% of atoms held and Si outermost. In rev-vdW-DF2 it had the lowest surface energy of 39 endings of 9 low-index faces that aren't polar, each in its smallest cell, at chemical potentials midway between those of the film's equilibria with its two neighbouring solids.", "dft": "Plane-wave PAW DFT in our DFT code. Each adsorbed fragment and each step was calculated alone on a slab about 11 to 14 Å wide. Learned potentials proposed poses and paths, and rev-vdW-DF2 gave the structures and the adsorbates' harmonic vibrations. r²SCAN+rVV10, optB88-vdW and RPBE are single points on those. optB88-vdW is close kin to rev-vdW-DF2, so their agreement shows little. RPBE has no dispersion, and can leave a molecule unbound on those structures, which acts as a false barrier to its landing, so its kinetics means little for bulky precursors.", "network": "The steps were listed by rule: the loss of each ligand, the scissions of small fragments, chosen transfers of H and of ligands, and the ways to volatile products. A step outside that list may be faster. A metal complex or silane that any of our cycles doses is taken only in the pose in which it lands, even where a step makes it on the face. Some have a form that is lower by 0.2 to about 2 eV, so such a step can be far too slow. A larger ligand breaks down only by the one or two routes that a rough search with the learned potential PET-MAD found easiest, and takes H in one order. That choice matters: for one Ru precursor, adding other cycles' carbon fragments cut the growth 7 to 600 times, and the precursor's own deposition thousands of times.", "rates": "Harmonic transition-state theory, on the adsorbates' own modes less a saddle's lowest, with those under 50 cm⁻¹ raised to that, and ideal gases with their full entropy. There's no tunnelling, and equivalent paths count once. Diffusion and a molecule's landing in its adsorbed state are assumed to have no barrier. An atom joins or leaves a solid, with no barrier, as a bare adatom. On a flat face a lone one usually lies well above the solid, so the last ligand may leave more easily at a real step or island. A metal atom can also do so with one of the face's O, as at a kink, and in a further run with one halogen. Either can give etching, which may or may not be real. Where DFT's layers of a compound film's own elements, or of Al or Zn, gather into islands, atoms also pass straight between those and the solids, which can speed etching as well as growth, though a step's values are a lone adatom's. Other atoms first have to leave theirs.", "simulation": "Our own mean-field rate equations, with 15 sites a nm² and nothing fitted to measurements, ran from the clean face for up to 100 cycles. Residues can go on building up for thousands, so even a growth that isn't marked as still changing may later fall, or stop. By-products never return, one with a metal, Si or B but no C or H leaves no faster than its vapour pressure in that functional allows (where it isn't also a reactant, and the calculated solids and 100 Pa of O2 can make it up; RPBE's is often many powers of ten above the others', and can give false etching), and the face keeps its structure. In a cycle, residues stay on top and block the face, and a solid that their chemical potentials favour is only noted. The precursor was also run by itself, on the steps that all its cycles on this face share, and once more with its metal's carbides, nitrides, oxides and phosphides free to grow and one atomic layer of the film within reach. Any carbon of its own can also become graphite, with no barrier, in a third such run, and in no other. In those three its own O, and its N except on a nitride, are crowded as its other fragments are. No other solid has a surface of its own, so the model can miss the growth of an oxide that ends a real window. The cycles ended sooner only where they repeated exactly, or were very slow to integrate. Any others are marked as still changing if their deposit varied by over 5% plus 0.005 atoms a nm² in the last 30, unless they swing. A swing's mean can depend on the time steps. The metal and each calculated compound of the film's two elements can grow, with no barrier to nucleation or to mixing, though a bare metal atom reaches a compound only through its pure solid, and one atomic layer of the earlier film can react in each cycle, or in the whole of a reactant's run by itself. Many windows rest on that depth. Si or B that nothing takes up stays adsorbed, so its dose limits itself by assumption. Bare foreign adatoms that are under 1e-20 a site name no solid, unless the face also holds islands of them, or bare carbon chains.", "crowding": "A fragment's binding weakens as in DFT's layers of it, or of one with the same two or more atoms other than H, and steeply beyond the densest, which a small cell can make too sharp for a large ligand. Any other, and NH3, is raised by the layer's spreading pressure times its van der Waals footprint, and if it's volatile by at most its binding. Any attraction in DFT's layers is left out, unless single atoms gather into islands. A gas with a calculated vapour pressure counts as volatile above 1e-4 Pa, a sharp switch that can itself start or stop the growth. Only this cycle's own layers lend their curves, so another cycle on this face may crowd the same fragment differently. A molecule that may lie on top of the layer takes almost no room, so one that evaporates slowly can pile up past a layer. A metal complex's saddle is raised as its reactants are, and any other by the mean of its two sides. There are no hydrogen bonds between unlike species, so NH3 and H2O are hindered too much. In 5678 of our rev-vdW-DF2 calculations of a fragment or a saddle in a layer of another, made after this rule was chosen, the mean rise was 0.52 eV, and 0.80 eV by this rule, whose mean error was 0.50 eV (77% of the rises' mean size). 40% of those layers were of O, CO, Cl or F, and 75% on pure metals. A full layer can jam, since a step's products need their whole size in it, which can give a false lack of growth. Growth can be very sensitive to those sizes: making one residue 7% smaller cut one cycle's a hundredfold, and giving fragments that differ only in H their own sizes, in place of one, moved some onsets by over 200 K, in several functionals alike. The model also assumes that H crowds only H, that bare metal atoms crowd only each other, that a co-reactant's own O, N, halogen, Si, B, Al or Zn species crowd only each other (but for O beside a halide or oxide precursor), and that all the rest crowd each other. In DFT's layers those groups do crowd each other. The assumption stands in for a real layer's defects and for reactions on top of it, so the groups' amounts can add up to more than a real face holds. One further run has a single group. Where a layer was calculated in two cells, and its lone fragment binds more strongly in the wider one than in the narrower, that gain is left out, as is any smaller repulsion."}, "checks_against_measurements": ["This model missed our pass mark against published processes (70% of each outcome right, and temperatures within 50 K, better than guessing their median and 75% in order). So did an earlier version, whose cases guided its changes. It ran at its own doses, on flat faces, and is fitted to no case, but wasn't built blind to any. Growth counted, self-limited or not, at any temperature that the paper tried, unless one foreign solid stayed favoured. The figures are rev-vdW-DF2's. Its new cases are too few for a pass. Of 6 processes that grew the metal, it grew it in 3, but all of those are just old cases with one more dose. In 6 that grew an oxide or a nitride, it grew no metal, but nothing else either. For 7 precursors, its temperatures of decomposition were a mean 219 K from the published ones (42% of the absolute temperature; +162 K with its sign), or 120 K (23%; +40 K) if their carbon can become graphite, against 85 K for guessing their median. Many of the published ones are only upper bounds, and one is disputed. On the old cases, which are no test of the changes, it grew the metal in 19 of the 24 that did (RPBE in 4, and rev-vdW-DF2 in 2 if every adsorbate crowds every other), and wrongly in 3 of the 11 that didn't. It was off by 78 K (16%; +58 K) in 18 lowest reported temperatures of growth, against 47 K for guessing, and by 267 K (50%; +255 K) in 8 of decomposition, or 126 K (24%; +37 K) with graphite, against 86 K. Temperatures outside 50 to 650 °C count as those ends, and without graphite 9 of the 15 precursors didn't decompose below 650 °C. Most of the processes that grew the metal burn the ligands of Ru, Rh or Ir, and none confirms the model's growth from a chloride, or of a silicide or an aluminide.", "The model also missed our pass mark on published processes for Co, Cu, Ni, Pt, W and four nitrides, with no silicide or aluminide among them. They were listed beforehand, but the model was then changed after runs on closely related cycles, and a few weren't calculated. In rev-vdW-DF2 it grew the metal in 13 of 15 that did (7 if every adsorbate crowds every other, and 4 in RPBE), though two of those were only a Cu precursor's own decomposition. The count stayed at 13 until more of nitrogen's steps were added, which made it 14, but that came after these results had been seen, so the gain is no test. It grew the metal in just 2 of 12 more that had been set aside as poorer tests. It grew a conducting nitride in 2 of 10 that did, and only from 450 °C. Of 28 that gave an oxide, another nitride or nothing, it wrongly grew the conductor in 11 (4 with that crowding), and nothing in 14. With O₂ or O₃ as the only co-reactant, all 12 processes of Co, Cu, Ni and W really gave oxides, but it gave the metal in 7. It was off by a mean 122 K (23% of the absolute temperature; +89 K with its sign) in 11 lowest reported temperatures of growth, most of all on the nitrides, against 79 K for guessing their median. In 11 temperatures of decomposition, many only bounds and none on Cu or Ni, it was off by 264 K (51%; +264 K), or 135 K (26%; +84 K) with graphite, against 66 K. Those figures count as 650 °C the 2 that didn't grow below that, and the 7 that didn't decompose (1 with graphite).", "Against the tabulated enthalpies of 26 whole reactions of 12 precursors (halides, carbonyls and RuO₄), for each molecule of precursor, the mean absolute error was 1.57 eV (47% of the mean size) in rev-vdW-DF2, 1.59 (47%) in r²SCAN+rVV10, 1.94 (57%) in optB88-vdW and 1.76 (52%) in RPBE. Every one was too far uphill in every method, so the methods' spread doesn't show this error. VASP repeated three of them in all but RPBE, and was a further 0.05 to 0.36 eV uphill (2% to 13% of the error). In rev-vdW-DF2, 93 differences between them of over 0.3 eV (5.1 on average) were 15% off, and 95% had the right sign. So rev-vdW-DF2 missed our pass mark (0.5 eV and 15%). For 3 that burn two precursors' ligands, the mean absolute error was 5.53 eV (8.9% of the mean size) in rev-vdW-DF2, 4.46 (7.1%) in r²SCAN+rVV10, 5.67 (9.1%) in optB88-vdW and 4.88 (7.8%) in RPBE. So rev-vdW-DF2 missed our pass mark (the same).", "Against 15 barriers of small molecules on Ru, Rh, Ir and NiAl, derived from measurements (three are those of functionals that match molecular beams, one of them RPBE), the mean absolute error was 0.41 eV (46% of the mean size) in rev-vdW-DF2, 0.50 (55%) in r²SCAN+rVV10, 0.35 (39%) in optB88-vdW and 0.16 (18%) in RPBE. On average rev-vdW-DF2 put the 7 from the gas 0.56 eV (77%) too low, the 5 splittings on the surface 0.29 eV (31%) too low and the 3 recombinations 0.28 eV (22%) too high. In rev-vdW-DF2, 29 differences between them of over 0.2 eV (0.87 on average) were 58% off, and 86% had the right sign. So rev-vdW-DF2 missed our pass mark (0.2 eV and 25%, with differences under 50% off and 85% right in sign). RPBE met it. Trends between faces are barely tested. No measured case had a halogen, a precursor or a large ligand, or was on Mo or a silicide.", "Against 9 binding energies of H, O and small molecules on Ru, Rh and Ir, derived from measurements, the mean absolute error was 0.33 eV (29% of the mean size) in rev-vdW-DF2, 0.49 (43%) in r²SCAN+rVV10, 0.33 (29%) in optB88-vdW and 0.29 (25%) in RPBE. In rev-vdW-DF2, all of them were too strong. RPBE's error is mostly that of NH₃ and two alkanes, which it binds too weakly or not at all. In rev-vdW-DF2, 7 differences between them of over 0.2 eV (0.61 on average) were 25% off, and 100% had the right sign. So rev-vdW-DF2 missed our pass mark (0.2 eV and 25%, with differences under 50% off and 85% right in sign). Trends between faces are barely tested. No measured case had a halogen, a precursor or a large ligand, or was on Mo or a compound."], "this_network": {"fragments": 59, "steps": {"with a saddle": 94, "with no saddle on their lowest proposed path": 1, "with an estimated top": 1}, "layers": 16}, "how_steps_are_given": "Each functional's list is the reaction energy and the barrier (electronic, in eV), and log10 of the rate constant per second at 200, 300 and 400 °C. All are for the bare face, and count from reactants that lie apart, so crowding changes them. A rate is the constant times each reactant's coverage, and a landing's is for one site at its dose's pressure. The bonds and the prefactor are rev-vdW-DF2's, and the prefactor goes with the electronic barrier at 300 °C. The lists of fastest steps rank only scissions, chosen transfers and desorption, and not additions or most other reverse steps, which may be faster.", "cycle": {"simulation": "rev-vdW-DF2's at 400 °C", "outcome": "no growth of HfSi, with solid C favoured", "route": "A closed route for one unit of film, which doesn't run at any useful rate. It's pieced together from the commonest steps in any of that simulation's cycles, with a preference for taking up a co-reactant and for ordinary by-products.", "net": {"reaction": "Hf(N(CH3)2)4(g) + SiH3CH3(g) → HfSi(s) + 4 CH3NCH2(g) + 3 H2(g) + CH4(g)", "electronic energy, and free energy at 200, 300 and 400 °C with each gas at 1 bar, in eV": {"rev-vdW-DF2": [4.63, 0.21, -0.57, -1.36], "r²SCAN+rVV10": [5.15, 0.74, -0.05, -0.83], "optB88-vdW": [4.94, 0.53, -0.26, -1.04], "RPBE": [3.86, -0.55, -1.34, -2.12]}, "agreement": "The functionals agree on the sign at 300 °C, where they differ by up to 1.29 eV, or 232% of its mean size."}, "doses": [{"dose": "Hf(N(CH3)2)4", "sum": "Hf(N(CH3)2)4(g) + Si* → HfSi(s) + 4 CH3NCH2(g) + 2 H2(g)", "steps": [{"step": "Hf(N(CH3)2)4(g) → Hf(N(CH3)2)4*", "rev-vdW-DF2": [-2.79, 0.0, 3.6, 3.6, 3.6], "r²SCAN+rVV10": [-3.09, 0.0, 3.6, 3.6, 3.6], "optB88-vdW": [-2.88, 0.0, 3.6, 3.6, 3.6], "RPBE": [0.2, 0.2, -10.2, -9.6, -9.1]}, {"step": "Hf(N(CH3)2)4* → Hf(N(CH3)2)3* + N(CH3)2*", "rev-vdW-DF2": [-0.46, 8.5, 9.3, 9.9], "r²SCAN+rVV10": [-0.4, 8.0, 8.9, 9.5], "optB88-vdW": [-0.47, 8.5, 9.3, 9.8], "RPBE": [-1.03, 0.25, 10.5, 11.0, 11.3], "bonds_at_the_saddle": "Hf–N 3.17 Å", "log10_prefactor": 13.1}, {"step": "Hf(N(CH3)2)3* → Hf(N(CH3)2)2* + N(CH3)2*", "rev-vdW-DF2": [0.84, 1.38, -0.5, 2.0, 3.8], "r²SCAN+rVV10": [0.99, 1.57, -2.6, 0.3, 2.4], "optB88-vdW": [0.89, 1.34, -0.1, 2.4, 4.1], "RPBE": [0.78, 1.11, 2.3, 4.4, 5.8], "bonds_at_the_saddle": "Hf–N 3.79 Å", "log10_prefactor": 14.1}, {"step": "Hf(N(CH3)2)2* → Hf(CH3NCH2)(N(CH3)2)* + H*", "rev-vdW-DF2": [0.06, 0.65, 7.2, 8.2, 8.9], "r²SCAN+rVV10": [0.03, 0.69, 6.7, 7.8, 8.5], "optB88-vdW": [0.06, 0.69, 6.8, 7.8, 8.6], "RPBE": [0.14, 0.75, 6.1, 7.3, 8.1], "bonds_at_the_saddle": "C–H 1.56 Å", "log10_prefactor": 13.9}, {"step": "Hf(CH3NCH2)(N(CH3)2)* → Hf(N(CH3)2)* + CH3NCH2*", "rev-vdW-DF2": [1.18, 1.65, -3.5, -0.4, 1.8], "r²SCAN+rVV10": [1.4, 1.91, -6.2, -2.7, -0.2], "optB88-vdW": [1.33, 1.68, -3.8, -0.6, 1.6], "RPBE": [1.46, 1.46, -3.0, -0.3, 1.7], "bonds_at_the_saddle": "Hf–N 3.72 Å", "log10_prefactor": 14.1}, {"step": "Hf(N(CH3)2)* → Hf(CH3NCH2)* + H*", "rev-vdW-DF2": [0.21, 0.85, 6.1, 7.5, 8.5], "r²SCAN+rVV10": [0.22, 0.9, 5.6, 7.1, 8.1], "optB88-vdW": [0.23, 0.85, 6.2, 7.6, 8.5], "RPBE": [0.03, 0.59, 8.9, 9.8, 10.5], "bonds_at_the_saddle": "C–H 1.64 Å", "log10_prefactor": 15.0}, {"step": "Hf(CH3NCH2)* → Hf* + CH3NCH2*", "rev-vdW-DF2": [1.04, 1.27, -1.5, 0.9, 2.5], "r²SCAN+rVV10": [1.3, 1.51, -4.0, -1.3, 0.7], "optB88-vdW": [1.11, 1.31, -2.0, 0.5, 2.2], "RPBE": [1.51, 1.75, -6.6, -3.4, -1.1], "bonds_at_the_saddle": "Hf–N 3.95 Å", "log10_prefactor": 12.0}, {"step": "N(CH3)2* → CH3NCH2* + H*", "times": "2", "rev-vdW-DF2": [0.18, 0.87, 4.3, 5.6, 6.6], "r²SCAN+rVV10": [0.19, 0.95, 3.5, 5.0, 6.0], "optB88-vdW": [0.33, 0.95, 3.4, 4.9, 6.0], "RPBE": [0.66, 1.19, 0.9, 2.8, 4.2], "bonds_at_the_saddle": "C–H 1.74 Å", "log10_prefactor": 13.3}, {"step": "CH3NCH2* → CH3NCH2(g)", "times": "4", "rev-vdW-DF2": [1.7, 1.7, 0.5, 3.5, 5.6], "r²SCAN+rVV10": [1.79, 1.79, -0.5, 2.7, 4.9], "optB88-vdW": [1.64, 1.64, 1.0, 4.0, 6.0], "RPBE": [0.64, 0.64, 11.8, 12.8, 13.1], "log10_prefactor": 18.4}, {"step": "2 H* → H2*", "times": "2", "rev-vdW-DF2": [0.09, 0.67, 6.5, 7.7, 8.6], "r²SCAN+rVV10": [0.1, 0.71, 6.1, 7.4, 8.3], "optB88-vdW": [0.05, 0.66, 6.6, 7.8, 8.6], "RPBE": [-0.03, 0.62, 7.1, 8.2, 9.0], "bonds_at_the_saddle": "H–H 1.29 Å", "log10_prefactor": 13.6}, {"step": "H2* → H2(g)", "times": "2", "rev-vdW-DF2": [0.38, 0.38, 11.0, 11.6, 11.9], "r²SCAN+rVV10": [10.4, 11.1, 11.5], "optB88-vdW": [0.37, 0.37, 11.2, 11.7, 12.1], "RPBE": [0.18, 0.18, 13.0, 13.1, 13.1], "log10_prefactor": 14.9}, {"step": "Hf* → Hf(s)", "reaction_energy_eV": {"rev-vdW-DF2": -1.46, "r²SCAN+rVV10": -1.71, "optB88-vdW": -1.49, "RPBE": -1.51}}, {"step": "Hf(s) + Si* → HfSi(s)", "reaction_energy_eV": {"rev-vdW-DF2": -1.74, "r²SCAN+rVV10": -1.95, "optB88-vdW": -1.7, "RPBE": -1.73}}]}, {"dose": "SiH3CH3", "sum": "SiH3CH3(g) → H2(g) + CH4(g) + Si*", "steps": [{"step": "SiH3CH3(g) → SiH3CH3*", "rev-vdW-DF2": [-1.26, 0.0, 5.1, 5.0, 5.0], "r²SCAN+rVV10": [-1.35, 0.0, 5.1, 5.0, 5.0], "optB88-vdW": [-1.2, 0.0, 5.1, 5.0, 5.0], "RPBE": [-0.49, 0.0, 5.1, 5.0, 4.9]}, {"step": "SiH3CH3* → SiH2CH3* + H*", "rev-vdW-DF2": [-0.11, 0.19, 11.6, 11.9, 12.1], "r²SCAN+rVV10": [-0.12, 0.21, 11.4, 11.7, 11.9], "optB88-vdW": [-0.04, 0.21, 11.4, 11.7, 11.9], "RPBE": [-0.06, 0.2, 11.5, 11.8, 12.0], "bonds_at_the_saddle": "Si–H 1.87 Å", "log10_prefactor": 13.6}, {"step": "SiH2CH3* → SiHCH3* + H*", "rev-vdW-DF2": [0.12, 0.27, 10.8, 11.2, 11.6], "r²SCAN+rVV10": [0.17, 0.31, 10.4, 10.9, 11.3], "optB88-vdW": [0.13, 0.3, 10.5, 11.0, 11.3], "RPBE": [0.16, 0.3, 10.6, 11.0, 11.4], "bonds_at_the_saddle": "Si–H 2.00 Å", "log10_prefactor": 13.7}, {"step": "SiHCH3* → SiCH3* + H*", "rev-vdW-DF2": [0.52, 0.57, 8.2, 9.2, 9.9], "r²SCAN+rVV10": [0.55, 0.6, 7.9, 8.9, 9.6], "optB88-vdW": [0.6, 0.62, 7.6, 8.7, 9.4], "RPBE": [0.64, 0.64, 7.3, 8.5, 9.3], "bonds_at_the_saddle": "Si–H 2.17 Å", "log10_prefactor": 14.1}, {"step": "SiCH3* → CH3* + Si*", "rev-vdW-DF2": [0.18, 0.69, 5.4, 6.6, 7.5], "r²SCAN+rVV10": [0.19, 0.78, 4.5, 5.8, 6.8], "optB88-vdW": [0.23, 0.68, 5.5, 6.7, 7.5], "RPBE": [0.41, 0.76, 4.7, 6.0, 6.9], "bonds_at_the_saddle": "C–Si 2.55 Å", "log10_prefactor": 12.7}, {"step": "CH3* + H* → CH4*", "rev-vdW-DF2": [-0.56, 0.55, 8.2, 9.2, 10.0], "r²SCAN+rVV10": [-0.59, 0.57, 8.0, 9.0, 9.8], "optB88-vdW": [-0.64, 0.49, 8.8, 9.7, 10.4], "RPBE": [-0.9, 0.29, 10.9, 11.5, 11.9], "bonds_at_the_saddle": "C–H 1.72 Å", "log10_prefactor": 14.1}, {"step": "CH4* → CH4(g)", "rev-vdW-DF2": [0.3, 0.3, 11.5, 11.9, 12.1], "r²SCAN+rVV10": [0.36, 0.36, 10.8, 11.3, 11.6], "optB88-vdW": [0.32, 0.32, 11.3, 11.7, 12.0], "RPBE": [-0.07, 0.0, 13.0, 13.1, 13.1], "log10_prefactor": 14.5}, {"step": "2 H* → H2*", "values": "as above"}, {"step": "H2* → H2(g)", "values": "as above"}]}]}, "competing_reactions": {"fastest_steps_of_each_reactant_and_ligand": {"Hf(N(CH3)2)4*": [{"step": "Hf(N(CH3)2)4* → Hf(N(CH3)2)3* + N(CH3)2*", "values": "as above"}, {"step": "Hf(N(CH3)2)4* → Hf(CH3NCH2)(N(CH3)2)3* + H*", "rev-vdW-DF2": [-0.2, 0.86, 5.5, 6.8, 7.8], "r²SCAN+rVV10": [-0.17, 0.94, 4.6, 6.1, 7.1], "optB88-vdW": [-0.14, 0.92, 4.9, 6.3, 7.3], "RPBE": [-0.02, 0.94, 4.7, 6.1, 7.2], "bonds_at_the_saddle": "C–H 1.65 Å", "log10_prefactor": 14.4}, {"step": "Hf(N(CH3)2)4* + H* → Hf(N(CH3)2)3* + HN(CH3)2*", "note": "Its top is the highest of several saddles.", "rev-vdW-DF2": [-0.87, 1.03, 2.1, 4.0, 5.4], "r²SCAN+rVV10": [-0.91, 1.09, 1.5, 3.6, 5.0], "optB88-vdW": [-0.85, 1.07, 1.7, 3.7, 5.1], "RPBE": [-1.49, 0.96, 2.8, 4.6, 5.9], "bonds_at_the_saddle": "Hf–N 2.37 Å, N–H 1.42 Å", "log10_prefactor": 13.1}, {"step": "Hf(N(CH3)2)4* → Hf(N(CH3)2)4(g)", "rev-vdW-DF2": [2.79, 2.79, -5.1, -0.1, 3.4], "r²SCAN+rVV10": [3.09, 3.09, -8.2, -2.7, 1.2], "optB88-vdW": [2.88, 2.88, -6.0, -0.8, 2.8], "RPBE": [-0.2, 0.0, 13.0, 13.1, 13.1], "log10_prefactor": 24.5}], "SiH3CH3*": [{"step": "SiH3CH3* → SiH2CH3* + H*", "values": "as above"}, {"step": "SiH3CH3* → SiH3CH3(g)", "rev-vdW-DF2": [1.26, 1.26, 3.7, 5.9, 7.5], "r²SCAN+rVV10": [1.35, 1.35, 2.7, 5.1, 6.8], "optB88-vdW": [1.2, 1.2, 4.3, 6.5, 7.9], "RPBE": [0.49, 0.49, 11.9, 12.7, 13.1], "log10_prefactor": 17.0}, {"step": "SiH3CH3* → SiH3* + CH3*", "rev-vdW-DF2": [0.5, 1.12, 1.0, 3.0, 4.4], "r²SCAN+rVV10": [0.51, 1.16, 0.5, 2.6, 4.1], "optB88-vdW": [0.6, 1.18, 0.3, 2.4, 3.9], "RPBE": [0.77, 1.29, -0.9, 1.5, 3.1], "bonds_at_the_saddle": "C–Si 2.12 Å", "log10_prefactor": 12.8}], "N(CH3)2*": [{"step": "N(CH3)2* → CH3NCH2* + H*", "values": "as above"}]}, "the_precursor_alone": {"about": "One dose and purge of the precursor on the clean face at 400 °C, in rev-vdW-DF2's simulation.", "gases_given_off_less_taken_up_per_nm2": {"H2(g)": 16, "CH3NCH2(g)": 8.3, "Hf(N(CH3)2)4(g)": -3.2, "HCN(g)": 2.5, "HN(CH3)2(g)": 0.074, "C2H2(g)": 0.025}, "left_on_each_nm2": {"C2*": 3.3, "N*": 2.1}, "one_of_its_routes": "2 HfSi(s) + Hf(N(CH3)2)4(g) → Hf3Si2(s) + 4 CH3NCH2(g) + 2 H2(g)", "steps": [{"step": "Hf(N(CH3)2)4(g) → Hf(N(CH3)2)4*", "values": "as above"}, {"step": "Hf(N(CH3)2)4* → Hf(N(CH3)2)3* + N(CH3)2*", "values": "as above"}, {"step": "Hf(N(CH3)2)3* → Hf(N(CH3)2)2* + N(CH3)2*", "values": "as above"}, {"step": "Hf(N(CH3)2)2* → Hf(CH3NCH2)(N(CH3)2)* + H*", "values": "as above"}, {"step": "Hf(CH3NCH2)(N(CH3)2)* → Hf(N(CH3)2)* + CH3NCH2*", "values": "as above"}, {"step": "Hf(N(CH3)2)* → Hf(CH3NCH2)* + H*", "values": "as above"}, {"step": "Hf(CH3NCH2)* → Hf* + CH3NCH2*", "values": "as above"}, {"step": "N(CH3)2* → CH3NCH2* + H*", "times": "2", "values": "as above"}, {"step": "CH3NCH2* → CH3NCH2(g)", "times": "4", "values": "as above"}, {"step": "2 H* → H2*", "times": "2", "values": "as above"}, {"step": "H2* → H2(g)", "times": "2", "values": "as above"}, {"step": "Hf* → Hf(s)", "values": "as above"}, {"step": "3 HfSi(s) → Hf3Si2(s) + Si*", "times": "2/3", "reaction_energy_eV": {"rev-vdW-DF2": 1.0, "r²SCAN+rVV10": 1.15, "optB88-vdW": 0.97, "RPBE": 1.0}}, {"step": "1/2 Hf(s) + Si* → 1/2 HfSi2(s)", "times": "2", "reaction_energy_eV": {"rev-vdW-DF2": -0.97, "r²SCAN+rVV10": -1.07, "optB88-vdW": -0.96, "RPBE": -0.96}}, {"step": "3/4 HfSi2(s) → 1/4 Hf3Si2(s) + Si*", "times": "4/3", "reaction_energy_eV": {"rev-vdW-DF2": 0.41, "r²SCAN+rVV10": 0.43, "optB88-vdW": 0.4, "RPBE": 0.39}}]}, "by_thermodynamics": {"about": "Each reactant's most favourable overall reaction by itself or with the film, whatever its rate, among the calculated solids and this network's gases, by rev-vdW-DF2's free energy at 300 °C.", "Hf(N(CH3)2)4": {"reaction": "22 HfSi(s) + Hf(N(CH3)2)4(g) → 11 HfSi2(s) + 8 HfC(s) + 4 HfN(s) + 12 H2(g)", "electronic energy, and free energy at 200, 300 and 400 °C with each gas at 1 bar, in eV": {"rev-vdW-DF2": [-8.68, -17.32, -18.51, -19.75], "r²SCAN+rVV10": [-7.65, -16.3, -17.49, -18.73], "optB88-vdW": [-9.53, -18.18, -19.36, -20.61], "RPBE": [-3.01, -11.66, -12.85, -14.09]}, "agreement": "The functionals agree on the sign at 300 °C, where they differ by up to 6.51 eV, or 38% of its mean size."}, "SiH3CH3": {"reaction": "3 HfSi(s) + SiH3CH3(g) → 2 HfSi2(s) + HfC(s) + 3 H2(g)", "electronic energy, and free energy at 200, 300 and 400 °C with each gas at 1 bar, in eV": {"rev-vdW-DF2": [-0.06, -1.36, -1.55, -1.76], "r²SCAN+rVV10": [0.24, -1.06, -1.26, -1.46], "optB88-vdW": [0.0, -1.3, -1.49, -1.7], "RPBE": [0.7, -0.6, -0.8, -1.0]}, "agreement": "The functionals agree on the sign at 300 °C, where they differ by up to 0.75 eV, or 59% of its mean size."}}, "decomposition_in_the_gas": {"method": "Single points in Gaussian bases in our DFT code, on PBE0-D3(BJ) structures, for the single steps that a search with the learned potential OrbMol-v2 found likeliest. Saddles have transition-state theory's rates, and bonds that break without one a ceiling, from rejoining at every collision. The rates are for 10 Pa of the vapour in 100 Pa of N2, and are forward ones alone, so less is lost where the products rejoin. Surfaces, chains and routes of several steps aren't counted, and can be far faster. Against 5 measured rates of silanes' and aluminium alkyls' eliminations at high pressure, the rates were off by a mean factor of 18.1 in ωB97M-V, 19.8 in PBE0-D3(BJ) and 86.0 in r²SCAN-D4. As free-energy barriers, in ωB97M-V, 8 differences between them of over 0.2 eV (0.68 on average) were 29% off, and 100% had the right sign. So ωB97M-V missed our pass mark (tenfold, with differences under 50% off and 85% right in sign). No transition metal's rate was checked, nor the slowing at low pressure. These rates aren't in the simulation.", "Hf(N(CH3)2)4": {"fastest_at_400_°C": "Hf(N(CH3)2)4 → HfH(N(CH3)2)3 + CH3NCH2", "log10 of the calculated channels' forward rate per second at 200, 300 and 400 °C": {"ωB97M-V": [-6.4, -2.9, -0.3], "PBE0-D3(BJ)": [-7.8, -3.7, -0.5], "r²SCAN-D4": [-6.8, -3.3, -0.6], "ωB97M(2)": [-6.7, -3.2, -0.6]}}, "SiH3CH3": {"fastest_at_400_°C": "SiH3CH3 → SiHCH3 + H2", "doubts": ["This molecule is one of the check's. At 915 °C and high pressure, ωB97M-V's rate for single molecules is 1.8 times too slow."], "log10 of the calculated channels' forward rate per second at 200, 300 and 400 °C": {"ωB97M-V": [-14.1, -9.2, -5.7], "PBE0-D3(BJ)": [-12.9, -8.2, -4.9], "r²SCAN-D4": [-12.6, -7.9, -4.7], "ωB97M(2)": [-15.1, -10.0, -6.4], "CCSD(T)": [-14.6, -9.5, -6.0]}}}}, "simulated_growth": {"about": "Simulated every 25 °C. Growth is the metal's atoms a nm² in the last cycle, and counts from 0.15. It's unlimited, as in chemical vapour deposition, if it's over 30 or if a dose of the precursor by itself still deposits over a quarter as much after 200 to 1,900 s of it, on the shared steps, which lack any traps or routes that this cycle's add. That deposit may then still be changing, by tenfold or more. What one reactant deposits otherwise is named at about that share, and etching is a net loss of the metal. Such rates assume an endless supply of gas. Self-limited growth needn't be saturated, since the cycle may clear the residues that stop a reactant by itself. A window is where growth is self-limited, the metal's share of the deposit is within 9 at.% of the film's, the precursor doesn't go on depositing with its residues, and no foreign solid is named. One is named only if it's favoured at the end of every dose (in unlimited growth, of the precursor's), among the elements and the incomplete set of compounds, nearly all binary, that were calculated. The face also has to hold over one atom a nm² of each of its foreign elements, even if only in whole ligands, so a solid may be favoured within a window too. Of several, the one that gains most for each of its atoms is named, though another may be more stable. All four functionals put every checked deposition from a halide, a carbonyl or RuO4 too far uphill, by about half of its enthalpy's mean size, so a lack of growth, or etching, may be false even where they agree.", "doubt": "Any metal from the precursor by itself grows at this compound face's rates, though it would soon cover the face, so such growth may be false. The precursor's carbon has no sink in the model's main runs, so any that stays shuts the face, and limits the growth by assumption. A lack of deposition by the precursor alone, or a window's upper end, is therefore no sign that it's stable. In the other limit, if its carbon can also become graphite with no barrier, which may be too easy, the precursor alone first goes on depositing at 250 °C in rev-vdW-DF2. Only bare C atoms and chains become graphite, so any other fragments can jam the face, and delay that by over 100 K.", "rev-vdW-DF2": {"outcomes": {"50 °C": "no growth of HfSi, with solid C favoured", "75 to 200 °C": "no growth of HfSi, with solid SiC favoured", "225 °C": "no growth of HfSi, with solid C favoured", "250 to 275 °C": "no growth of HfSi, with solid SiC favoured; the precursor by itself deposits more if its residues can form HfC", "300 °C": "no growth of HfSi, with solid SiC favoured", "325 °C": "no growth of HfSi, with solid C favoured", "350 °C": "no growth of HfSi, with solid C favoured; the precursor by itself deposits more if its residues can form HfC", "375 to 400 °C": "no growth of HfSi, with solid C favoured", "425 to 650 °C": "no growth of HfSi, with solid SiC favoured"}, "°C": [100, 150, 200, 250, 300, 350, 400], "Hf in a cycle": [0, 0, 0.011, 0, 0, 0.0099, 0.0079], "Si in a cycle": [0, 0, 0.022, 0, 0, 0.02, 0.016], "Hf from the precursor alone, with no sink for its carbon": [0, 0, 0, 0.14, 0.027, 0.02, 0.011], "the same if its residues can form solids": [0, 0, 0, 0.2, 0.12, 0.23, 0.027], "Hf from the precursor alone, if its residues can form solids, and its carbon graphite, with no barrier": [0, 0, 0, 0.21, 3.3, 24, 200], "still_changing_in_the_last_cycle": "225 to 250, 300 to 350 and 450 to 475 °C", "earlier_cycles_that_did_grow_where_the_last_doesn't,_if_ten_or_more": {"250 °C": 17}, "C left in broken ligands by its first dose": [1.4, 1.1, 3.7, 4.4, 6.0, 6.6, 6.6], "at_400_°C_where_the_cycles_give_no_growth": {"left_on_each_nm2": {"Si*": 15, "C2*": 4.1, "N*": 1.4}, "most_limiting_step": "None was found within a few cycles, but making C2H2* → C2H2(g) ten times faster both ways helps later. Over the last 20 of 200 more cycles the mean growth is 0.11 with that haste, and 0.0061 without. No other step was followed so long."}}, "r²SCAN+rVV10": {"outcomes": {"50 °C": "no growth of HfSi, with solid SiC favoured", "75 °C": "no growth of HfSi, with solid C favoured", "100 to 275 °C": "no growth of HfSi, with solid SiC favoured", "300 °C": "no growth of HfSi, with solid C favoured", "325 to 650 °C": "no growth of HfSi, with solid SiC favoured"}, "°C": [100, 150, 200, 250, 300, 350, 400], "Hf in a cycle": [0, 0, 0, 0, 0.034, 0.015, 0.011], "Si in a cycle": [0, 0, 0, 0, 0.068, 0.031, 0.022], "Hf from the precursor alone, with no sink for its carbon": [0, 0, 0, 0, 0.03, 0.022, 0.021], "the same if its residues can form solids": [0, 0, 0, 0, 0.03, 0.1, 0.044], "Hf from the precursor alone, if its residues can form solids, and its carbon graphite, with no barrier": [0, 0, 0, 0, 0.031, 0.53, 4.4], "still_changing_in_the_last_cycle": "300 to 375 and 500 to 575 °C", "earlier_cycles_that_did_grow_where_the_last_doesn't,_if_ten_or_more": {"325 °C": 11}, "C left in broken ligands by its first dose": [0.93, 0.89, 0.3, 2.3, 4.3, 4.9, 6.3], "at_400_°C_where_the_cycles_give_no_growth": {"left_on_each_nm2": {"Si*": 15, "C2*": 4.6, "N*": 2.1}, "most_limiting_step": "Hf(N(CH3)2)4* → Hf(N(CH3)2)3* + N(CH3)2*, in the dose and purge of Hf(N(CH3)2)4. Its barrier on the bare face is 0.48 eV. Made ten times faster both ways, it raises the growth a few cycles later from 0.011 to 0.092, the most of 6 tried that pile up no residue. Over the last 20 of 200 more cycles the mean growth is 0.059 with that haste, and 0.007 without."}}, "optB88-vdW": {"outcomes": {"50 to 200 °C": "no growth of HfSi, with solid SiC favoured", "225 to 250 °C": "no growth of HfSi, with solid C favoured", "275 to 300 °C": "no growth of HfSi, with solid C favoured; the precursor by itself deposits more if its residues can form HfC", "325 to 650 °C": "unlimited growth, off the film's composition, with solid C favoured; the precursor by itself deposits more if its residues can form HfC"}, "°C": [100, 150, 200, 250, 300, 350, 400], "Hf in a cycle": [0, 0, 0, 0.039, 0.15, 0.32, 0.25], "Si in a cycle": [0, 0, 0.0095, 0.078, 0.3, 0.64, 0.5], "Hf from the precursor alone, with no sink for its carbon": [0, 0, 0, 0.069, 0.2, 0.25, 0.29], "the same if its residues can form solids": [0, 0, 0, 0.082, 0.98, 0.87, 3.2], "Hf from the precursor alone, if its residues can form solids, and its carbon graphite, with no barrier": [0, 0, 0, 0.077, 0.79, 12, 100], "still_changing_in_the_last_cycle": "225 to 250 and 300 °C", "earlier_cycles_that_did_grow_where_the_last_doesn't,_if_ten_or_more": {"250 °C": 21, "275 °C": 23, "300 °C": 96}, "C left in broken ligands by its first dose": [0.33, 0.28, 3.1, 4.3, 5.6, 6.5, 6.6], "at_300_°C_where_the_cycles_give_no_growth": {"left_on_each_nm2": {"Si*": 15, "C2*": 5.1, "N*": 2.7}, "most_limiting_step": "C2H2* → C2H2(g), in the dose and purge of SiH3CH3. Its barrier on the bare face is 2.29 eV. Made ten times faster both ways, it raises the growth a few cycles later from 0.14 to 0.95, the most of 24 tried that pile up no residue. Over the last 20 of 200 more cycles the mean growth is 0.23 with that haste, and 0.055 without."}}, "RPBE": {"outcomes": {"50 to 650 °C": "no growth of HfSi"}, "°C": [100, 150, 200, 250, 300, 350, 400], "Hf in a cycle": [0, 0, 0, 0, 0, 0, 0], "Si in a cycle": [0, 0, 0, 0, 0, 0, 0], "Hf from the precursor alone, with no sink for its carbon": [0, 0, 0, 0, 0, 0, 0], "Hf from the precursor alone, if its residues can form solids, and its carbon graphite, with no barrier": [0, 0, 0, 0, 0, 0, 0], "C left in broken ligands by its first dose": [0, 0, 0, 0, 0, 0, 0], "at_400_°C_where_the_cycles_give_no_growth": {"left_on_each_nm2": {"Si*": 15, "C2*": 0.12}}}, "rev-vdW-DF2, if every adsorbate crowds every other": {"50 °C": "no growth of HfSi, with solid HfC favoured", "75 to 200 °C": "no growth of HfSi, with solid C favoured", "225 to 250 °C": "no growth of HfSi", "275 to 325 °C": "no growth of HfSi, with solid Si3N4 favoured; the precursor by itself deposits more if its residues can form Hf3N4", "350 to 425 °C": "no growth of HfSi, with solid Si3N4 favoured; the precursor by itself deposits more if its residues can form HfC", "450 to 500 °C": "no growth of HfSi; the precursor by itself deposits more if its residues can form HfC", "525 to 625 °C": "no growth of HfSi", "650 °C": "no growth of HfSi; the precursor by itself deposits more if its residues can form HfC"}}, "one_simulated_cycle": {"about": "Cycle 100 of rev-vdW-DF2's simulation at 400 °C, on each nm². Only the largest amounts are given.", "doses": [{"dose": "Hf(N(CH3)2)4", "gases_given_off_less_taken_up": {"H2(g)": 0.029, "CH3NCH2(g)": 0.023, "HCN(g)": 0.01, "Hf(N(CH3)2)4(g)": -0.0079}, "left_after_its_purge": {"Si*": 15, "C2*": 4.0, "N*": 1.4}, "change_in_solids": {}}, {"dose": "SiH3CH3", "gases_given_off_less_taken_up": {"H2(g)": 0.042, "SiH3CH3(g)": -0.016}, "left_after_its_purge": {"Si*": 15, "C2*": 4.1, "N*": 1.4}, "change_in_solids": {}}], "atoms_still_piling_up_in_each_cycle": {"C": 0.0083}}, "simulated_window_up_to_400_°C": {"rev-vdW-DF2": "none", "r²SCAN+rVV10": "none", "optB88-vdW": "none", "RPBE": "none", "agreement": "No functional has one.", "rev-vdW-DF2, if every adsorbate crowds every other": "none"}}